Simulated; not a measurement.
{"formula": "C7H10O5", "space_group": "P1", "property": "relaxed structure and formation energy", "method": {"name": "r²SCAN+rVV10", "program": "dft", "known_error": "On molecular and organic crystals with hydrogen in our tests, none with a Hubbard U, it put 14 formation energies 0.1 eV per atom below their measured enthalpies, and made volumes 5% too small, on average. Its competing phases and elements may have used any of our builds. Put on one zero, their energies agreed within 0.13 meV per atom in nine of ten, but about one magnetic run in fifty ended in another state."}, "notes": ["The hull is built from a list of measured and predicted phases of these elements, in the same method. Most of those were relaxed by a learned potential and then loosely by DFT, which in a few left the potential's cell as it was.", "The formation energy leaves out zero-point energy, which matters with so much hydrogen.", "The cohesive energy is relative to free atoms, and not to free molecules.", "An organic compound can lie far above the hull and still keep, since its bonds change only over high barriers.", "A label such as C1 counts that element's sites, in the structure's order.", "The formation energy is relative to graphite, H₂ molecules and O₂ molecules.", "Our list of phases has no other structure of this formula, so none was compared.", "In a crystal of molecules, the gap in r²SCAN+rVV10 was typically 35 to 45% narrower than by G₀W₀ in our tests."], "values": {"formation_energy_eV_per_atom": -0.499, "energy_above_hull_meV_per_atom": 228, "cohesive_energy_eV_per_atom": 4.66, "band_gap_eV": 5.31, "gap_is_direct": true, "least_direct_gap_eV": 5.31, "density_g_per_cm3": 1.59, "volume_Å3_per_atom": 8.25, "magnetic_order": "none", "dimensions_of_bonding": 0, "is_polar": true, "nearest_neighbours_Å": {"H–O": 0.99, "C–H": 1.09, "C–O": 1.22}, "neighbours": {"C1 and C3": "2 H at 1.09 Å (109° apart), 1 O at 1.43 to 1.44 Å and 1 C at 1.51 to 1.54 Å (O–C–C 104 to 105°)", "C2, C5 and C6": "1 H at 1.09 Å, 1 O at 1.42 to 1.44 Å and 2 C at 1.51 to 1.56 Å", "C4": "2 O at 1.22 and 1.33 Å (123° apart) and 1 C at 1.50 Å", "C7": "1 H at 1.09 Å and 3 C (1 at 1.50, 1 at 1.52 and 1 at 1.54 Å)", "H1, H2, H3, H5, H7, H8, H9 and H10": "1 C at 1.09 Å", "H4 and H6": "1 O at 0.99 to 1.01 Å, facing 1 O at 1.56 to 1.65 Å (O–H···O 168 to 172°)", "O1 and O5": "2 C at 1.42 to 1.44 Å (107 to 108° apart)", "O2 and O4": "1 H at 0.99 to 1.01 Å and 1 C at 1.33 to 1.43 Å", "O3": "1 C at 1.22 Å"}, "lowest_mixture_of_other_formulas": [{"formula": "H2O", "space_group": "R-3", "share_of_atoms": 0.682, "formation_energy_eV_per_atom": -1.067, "structure_is_from": "the Materials Project"}, {"formula": "C", "share_of_atoms": 0.318}], "energy_above_that_mixture_meV_per_atom": 228}, "measured": ["Measured at 100 K: a = 5.039 Å, b = 5.402 Å, c = 7.586 Å, α = 99.29°, β = 102.55° and γ = 102.96° (Thiyagarajan et al., RSC Adv., 2014; COD 7218172). The relaxed volume is 5.3% smaller. In the measured cell, the relaxed fractional coordinates put every atom but H within 0.22 Å of its measured place, and every H within 0.34 Å. A measured place of H is often rough, above all where it was found with X-rays, which hardly see H and put it too near the atom that it is bonded to.", "Measured: volume 8.71 Å³/atom (100 K, diffraction)."], "structure": {"cell": {"a": 5.027, "b": 5.33, "c": 7.27, "alpha": 95.55, "beta": 104.21, "gamma": 103.14}, "sites": [["C", "1a", 0, 0, 0], ["C", "1a", 0.0713, 0.1144, 0.4538], ["C", "1a", 0.1739, 0.887, 0.5253], ["C", "1a", 0.6679, 0.556, 0.8632], ["C", "1a", 0.83, 0.9802, 0.2674], ["C", "1a", 0.8884, 0.7138, 0.2175], ["C", "1a", 0.9296, 0.7074, 0.0173], ["H", "1a", 0.0397, 0.7821, 0.6057], ["H", "1a", 0.1064, 0.626, 1.0059], ["H", "1a", 0.2282, 0.0881, 0.0607], ["H", "1a", 0.2357, 0.4388, 0.3688], ["H", "1a", 0.395, 0.9429, 0.6122], ["H", "1a", 0.5511, 0.4011, 0.5945], ["H", "1a", 0.6211, 0.9638, 0.2912], ["H", "1a", 0.7223, 0.5482, 0.2286], ["H", "1a", 0.9362, 0.0412, 0.8538], ["H", "1a", 0.9966, 0.2202, 0.5588], ["O", "1a", 0.1545, 0.7204, 0.3518], ["O", "1a", 0.3005, 0.2852, 0.4087], ["O", "1a", 0.4266, 0.5114, 0.8781], ["O", "1a", 0.7309, 0.4823, 0.7022], ["O", "1a", 0.8406, 0.1122, 0.1077]], "relaxed_in": "r²SCAN+rVV10", "before_relaxation": {"source": "a measured one from the Crystallography Open Database", "space_group": "P1", "cell": {"a": 5.039, "b": 5.402, "c": 7.586, "alpha": 99.29, "beta": 102.55, "gamma": 102.96}, "sites": [["C", "1a", 0, 0, 0], ["C", "1a", 0.0452, 0.1269, 0.4365], ["C", "1a", 0.1467, 0.9029, 0.4962], ["C", "1a", 0.6517, 0.5634, 0.8537], ["C", "1a", 0.8136, 0.9889, 0.2527], ["C", "1a", 0.8699, 0.7222, 0.1974], ["C", "1a", 0.9154, 0.7099, 0.0049], ["H", "1a", 0.0231, 0.8129, 0.5646], ["H", "1a", 0.0738, 0.6305, 0.9935], ["H", "1a", 0.2047, 0.0776, 0.0571], ["H", "1a", 0.2275, 0.417, 0.3609], ["H", "1a", 0.3425, 0.965, 0.5762], ["H", "1a", 0.5555, 0.45, 0.6059], ["H", "1a", 0.6211, 0.9663, 0.2734], ["H", "1a", 0.7115, 0.5747, 0.2002], ["H", "1a", 0.9547, 0.0229, 0.871], ["H", "1a", 0.9661, 0.2157, 0.5308], ["O", "1a", 0.1326, 0.7323, 0.3253], ["O", "1a", 0.277, 0.3023, 0.4028], ["O", "1a", 0.419, 0.4874, 0.8752], ["O", "1a", 0.7072, 0.5276, 0.6892], ["O", "1a", 0.8371, 0.1183, 0.1046]]}}, "notes_on_the_results": {"notes": ["DFT reaches this structure both by itself and after a learned potential has taken the relaxation's first steps. No distortion of lower symmetry was looked for, except any that an order of spins or orbitals brings, so the crystal may be unstable against one.", "Its volume ends 5% smaller than in the measured structure from which it began. The calculation leaves out thermal and zero-point expansion.", "The strongest bonds, judged by their lengths, form separate C₇H₁₀O₅ groups, and the shortest contact between those is H–O at 1.56 Å. Between atoms other than H it is O–O at 2.57 Å.", "No moments survive from a start with parallel spins.", "The band gap is direct, at the zone-boundary point k = (0, 0, 0.5). The valence bands are as high at the zone-boundary point k = (0.5, 0, −0.5), to within 0.01 eV. Here k is in the reciprocal axes of the conventional cell."]}, "run_times": {"relaxation_and_ground_state": ["The learned potential PET-MAD, first guess at the structure, which DFT may not use (22 atoms): 20 s on 4 vCPUs (AMD EPYC).", "r²SCAN+rVV10 single point, 2 runs (22 atoms, 60 k-points, spin-polarised): 7 to 10 s each on 16 vCPUs (AMD EPYC).", "r²SCAN+rVV10 relaxation, 5 runs (22 atoms): from 7 s (60 k-points, 2 steps) to 22 s (60 k-points, 15 steps) on 16 vCPUs (AMD EPYC), summing to 70 s.", "r²SCAN+rVV10 single point with band energies, 3 runs (22 atoms, 60 k-points): from 6 s (bands at 15 k-points) to 11 s (bands at 91 k-points) on 16 vCPUs (AMD EPYC), summing to 26 s.", "Together these used 31 vCPU-minutes."]}}